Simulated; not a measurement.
{"formula": "YH3", "space_group": "P6_3cm", "property": "surface energy and band edges", "of": {"face": "(1 1 -2 0)", "termination": "half a plane of H, with 3 H at 0.93 Å beneath it as cut"}, "method": {"name": "r²SCAN on a slab, with HSE06 for the band edges that are marked so", "program": "dft", "known_error": "In our tests on ten faces, ionisation energies were on average 0.4 eV off in HSE06 and 0.8 in r²SCAN, and up to 1.1 and 1.7 too low (MgO), and seven faces' affinities 0.3 and 0.4 eV off on average, and up to 0.9 and 1.2; the surface energy is untested."}, "notes": ["The cut leaves half of one plane on each side, and a face that ends in a whole plane can have very different values.", "The cut breaks 24.8 Y–H (2.13 to 2.57 Å) bonds per nm², besides 16.6 Y–Y (3.61 to 3.68 Å) contacts, for the two new faces together.", "The slab is bare and stoichiometric. A learned potential (PET-OMat) chose its cut and starting positions, from which r²SCAN relaxed it, with its middle held. A reconstruction may have been missed."], "caution": "The crystal's structure or ground state is in some doubt; see the notes after the results.", "structure": {"cell": {"a": 6.331, "c": 6.607}, "sites": [["Y", "6c", 0.3292, 0, 0], ["H", "2a", 0, 0, 0.0651], ["H", "4b", "1/3", "2/3", 0.4545], ["H", "6c", 0.3001, 0, 0.3403], ["H", "6c", 0.3571, 0, 0.6586]], "relaxed_in": "r²SCAN", "starting_structure": "a calculated one from the Materials Project", "slab": {"atoms": 144, "thickness_A": 19.0, "surface_cell": {"a": 6.61, "b": 10.97, "gamma": 90.0}}}, "values": {"surface_energy_J_per_m2": 0.81, "ionisation_energy_eV": 4.48, "electron_affinity_eV": 4.35, "ionisation_energy_hse06_eV": 4.64, "electron_affinity_hse06_eV": 4.2, "gap_at_face_eV": 0.14, "tensile_surface_stress_averaged_over_directions_N_per_m": 1.4, "outer_atoms_move_out_from_slab_middle_A": {"H": 0.05}}, "ground_state": {"method": "r²SCAN", "program": "dft", "energy_above_hull_meV_per_atom": 0, "magnetic_order": "none"}, "notes_on_the_results": {"notes": ["The remaining notes are on the crystal's structure and ground state.", "In r²SCAN, a gap as narrow as this crystal's is often half the real one, or less."]}, "run_times": {"this_property": ["The learned potential PET-OMat, first guess at the structure, which DFT may not use (24 atoms): 10 s on 4 vCPUs (AMD EPYC).", "The learned potential PET-OMat, screening and relaxations of candidate slabs, 5 runs: from 1.9 min (at most 128 atoms, 1 face) to 5.8 min (at most 128 atoms, 9 faces) on 16 vCPUs, summing to 17 min.", "r²SCAN single point, 8 runs: from 8 s (48 atoms, 25 k-points, cell with vacuum) to 1.9 min (120 atoms, 10 k-points, cell with vacuum) on 16 vCPUs, summing to 4.3 min.", "r²SCAN single point, 4 runs: from 21 s (24 atoms, 150 k-points) to 45 s (24 atoms, 175 k-points) on 4 vCPUs (Intel Xeon), summing to 2.2 min.", "r²SCAN relaxation in a fixed cell, 5 runs (cell with vacuum): from 21 s (48 atoms, 16 k-points, 4 steps) to 69 s (72 atoms, 16 k-points, 5 steps) on 16 vCPUs, summing to 3.9 min.", "r²SCAN single point with band energies, 2 runs (cell with vacuum): 60 s (72 atoms, 25 k-points, bands at 16 k-points) and 1.9 min (144 atoms, 15 k-points, bands at 14 k-points) on 16 vCPUs.", "r²SCAN single point with band energies, 2 runs (24 atoms, bands at 1 k-point): 17 s (100 k-points) and 18 s (5×5×5 k-mesh) on 4 vCPUs (Intel Xeon).", "HSE06 single point (24 atoms, 100 k-points): 27 s on 16 vCPUs (AMD EPYC).", "HSE06 single point with band energies (24 atoms, 100 k-points, bands at 3 k-points): 53 s on 16 vCPUs (AMD EPYC).", "HSE06 single point, 2 runs (cell with vacuum): 24 s (48 atoms, 9 k-points) and 68 s (96 atoms, 6 k-points) on 16 vCPUs (AMD EPYC).", "Together these used 8.4 vCPU-hours.", "These runs were for 4 cuts of its faces together."]}}